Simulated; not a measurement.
{"material": "amorphous Ge₂₉As₁₄Sb₆Te₅₁", "family": "selector and phase-change alloys", "design": {"base": "Te", "second": "Sb", "second_percent": 6, "third": "Ge", "third_percent": 29, "fourth": "As", "fourth_percent": 14}, "nominal_atomic_percent": {"As": 14.0, "Ge": 29.0, "Sb": 6.0, "Te": 51.0}, "method": "A learned potential (a NEP) cooled 6 melts of about 100 atoms (starting temperature 1200 K) at 0.7 K/ps, under 0.3 GPa, and another, PET-MAD, annealed them. r²SCAN+rVV10 then relaxed each glass's atoms and volume at 0 K. The melts were cooled under a load, which was chosen to bring six trial glasses near their measured densities. So fast a quench leaves more disorder than a real glass has, and the composition may really crystallise or unmix. The cells were relaxed in r²SCAN+rVV10 at one k-point, without spin, first by VASP and then more tightly by our DFT code, which moved a cell's atoms by up to 0.21 Å. The density, the neighbours, the spectrum and HSE06's levels are our DFT code's, of the cells as it left them. The moduli, the formation energy and any dielectric constant are VASP's, of the cells as VASP had left them. A cell counts as relaxed if no force is over 0.15 eV/Å. A learned potential proposes how the ions follow a strain or a field, and directions in which it slides are pinned. That can leave one cell's modulus a fifth too high. The moduli are Voigt's averages, an upper bound. Neighbours are counted within 0.4 Å of the sum of their covalent radii but not across four-membered rings, and their means are over the atoms. The mean bond length averages each kind of bond's median. The formation energy is from the elements' crystals and molecules, whose runs had their own cutoff and k-meshes, with no correction. The electrons' responses are plain r²SCAN's. The spectrum is our DFT code's, of independent electrons on a 2×2×2 mesh, with the empty bands raised by HSE06's shift. Tauc's line is fitted where α is 100,000 to 400,000 per cm. The index is at 1550 nm, from that spectrum alone. The index leaves out the defects' absorption, below the Tauc gap or under 0.25 eV in r²SCAN. A nearly gapless cell's index can be a fifth from the others'. In plain r²SCAN the mean gap of the cells is 0.47 eV at Γ, but 0.34 eV on the spectrum's mesh, so a gap at Γ can overstate a cell's band gap.", "check_against_measurements": {"summary": "Against measurements on chalcogenide films and glasses, this method's mean error, and its root-mean-square error in a change, were: density 3% low and 4% (32 cases, and 1 with no value); Young's modulus 14% low and 20% (32 cases); index 7% high and 11% (18 cases); dielectric constant κ 4% high and 24% (8 cases, and 2 with no value); Tauc gap 22% low and 29% (27 cases). Over amorphous materials of all sorts, they were 1% high and 2% for 50 bond lengths, and 1% high and 13% for 53 coordination numbers. Between like materials the Tauc gap did no better than predicting no change. There were too few cases to judge dielectric constant κ. No formation energy or thermal conductivity was compared. The check didn't have our DFT code's relaxation, spectra and levels, so the errors with those are untested.", "properties": {"density": {"bar": "met", "least_change_taken_as_resolved": "10%"}, "Young's modulus": {"bar": "missed, with an error in a change of 20%, against a bar of 13% and 44% for predicting no change", "least_change_taken_as_resolved": "22%"}, "refractive index": {"bar": "missed, with an error in a change of 11%, against a bar of 3.5% and 22% for predicting no change", "least_change_taken_as_resolved": "13%"}, "mean bond length": {"bar": "missed, with an error in a change of 2.7% among films, against a bar of 2% and 22% for predicting no change", "least_change_taken_as_resolved": "4%"}, "mean coordination number": {"bar": "missed, with an error in a change of 13% (15% among films), against a bar of 10% and 69% for predicting no change", "least_change_taken_as_resolved": "17%"}}, "failed": {"Tauc gap, between like materials": "an error in a change of 29%, against a bar of 9% and 24% for predicting no change"}}, "density_g_per_cm3": {"mean": 5.426, "standard_error": 0.024, "cells": 6}, "youngs_modulus_gpa": null, "refractive_index": {"mean": 4.414, "standard_error": 0.04, "cells": 6}, "tauc_gap_ev": {"mean": 0.594, "standard_error": 0.033, "cells": 6}, "mean_coordination": {"mean": 2.817, "standard_error": 0.018, "cells": 6}, "mean_bond_length_angstrom": {"mean": 2.664, "standard_error": 0.007, "cells": 6}, "formation_energy_ev_per_atom": {"mean": 0.058, "standard_error": 0.002, "cells": 6}, "reuss_lower_bound_on_youngs_modulus_gpa": null, "neighbours": {"As": {"As": {"number": 0.786, "median_distance_angstrom": 2.479}, "Ge": {"number": 1.179, "median_distance_angstrom": 2.486}, "Sb": {"number": 0.179, "median_distance_angstrom": 2.698}, "Te": {"number": 0.917, "median_distance_angstrom": 2.644}}, "Ge": {"As": {"number": 0.569, "median_distance_angstrom": 2.486}, "Ge": {"number": 0.264, "median_distance_angstrom": 2.54}, "Sb": {"number": 0.029, "median_distance_angstrom": 2.707}, "Te": {"number": 2.724, "median_distance_angstrom": 2.669}}, "Sb": {"As": {"number": 0.417, "median_distance_angstrom": 2.698}, "Ge": {"number": 0.139, "median_distance_angstrom": 2.707}, "Sb": {"number": 0.056, "median_distance_angstrom": 2.908}, "Te": {"number": 2.667, "median_distance_angstrom": 2.888}}, "Te": {"As": {"number": 0.252, "median_distance_angstrom": 2.644}, "Ge": {"number": 1.549, "median_distance_angstrom": 2.669}, "Sb": {"number": 0.314, "median_distance_angstrom": 2.888}, "Te": {"number": 0.144, "median_distance_angstrom": 2.816}}}, "spectrum": {"note": "Near and below the gap it includes the defect states that so fast a quench leaves. There one cell's transition can dominate, and so coarse a mesh can exaggerate it. Points that those lowest transitions dominate are left out.", "photon_energy_ev": [0.1, 1.1, 1.6, 2.1, 2.6, 3.1, 3.6], "epsilon_2": [0.0, 6.843, 11.755, 14.289, 15.766, 15.79, 14.75]}, "each_cells_hse06_gap_between_levels_at_gamma_ev": [0.437, 0.548, 0.762, 0.788, 0.828, 0.838], "hse06_shift_of_the_spectrum_ev": 0.287, "each_cells_refractive_index": [4.527, 4.33, 4.325, 4.518, 4.327, 4.503], "notes_on_the_results": {"why_null": "Values of youngs_modulus_gpa and reuss_lower_bound_on_youngs_modulus_gpa that aren't known to be sound are left out.", "remarks": ["Cell 1 gave no response to a field. As VASP had left it, its gap in r²SCAN is under 0.25 eV, which is too narrow for a finite field.", "Cell 2 gave no response to a field. The electrons didn't reach self-consistency.", "Cell 3 gave no response to a field. The electrons didn't reach self-consistency.", "HSE06's highest filled and lowest empty levels at Γ may be a defect's.", "HSE06's shift is how much further apart it puts the six levels on each side of the gap, on average, than r²SCAN does.", "Tauc's line is fitted to the cells' mean r²SCAN spectrum of independent electrons, raised by HSE06's shift, where α is 100,000 to 400,000 cm⁻¹.", "The cells that have a spectrum have a mean density of 5.426 g/cm³.", "These cells' mean spectrum absorbs at the index's wavelength (α is about 30,000 cm⁻¹), so that figure is the real part."]}, "run_times": ["melt and quench on a learned NEP in LAMMPS, and an anneal on PET-MAD-S 1.6, 6 runs (100 atoms): 1,008 to 1,131 s each on 4 vCPUs (AMD EPYC).", "r²SCAN+rVV10 relaxation in our DFT code, 6 runs (100 atoms): 56 to 202 s each on 8 vCPUs (AMD EPYC).", "r²SCAN optical spectrum and HSE06 levels in our DFT code, 6 runs (100 atoms): 120 to 212 s each on 16 vCPUs (AMD EPYC, Intel Xeon)."]}